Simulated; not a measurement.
{"formula": "KCeAgS3", "space_group": "Cmcm", "property": "refractive index and optical absorption", "method": {"name": "r²SCAN+rVV10 by independent particles, moved to HSE06's gap, without excitons, local fields, phonons or spin–orbit coupling", "program": "dft", "known_error": "In our tests on 54 crystals with direct gaps over 1.2 eV, it missed the refractive index measured below the gap by 3% on average, while Abbe numbers were about a quarter too high, and absorption near the edge was often only half the measured."}, "notes": ["r²SCAN+rVV10 misplaces the f levels of Ce, so the transitions from or to them are unreliable.", "The onsets share the error of HSE06's gap. In our three tests on gaps that end in an empty f level, HSE06 without spin–orbit coupling lay 0 to 1.1 eV above the measured optical gap.", "Coordinates of k are in the reciprocal axes of the conventional cell.", "The remaining notes are on the crystal's structure and ground state.", "r²SCAN leaves the 4f electron of trivalent Ce at the Fermi level, which can make an insulator a metal. A partly filled 4f shell has several states in r²SCAN, and a calculation can end in one that is up to 0.1 eV per atom above the lowest.", "r²SCAN+rVV10 puts Cu's and Ag's filled d levels too high, so such a compound's gap is typically 0.6 to 1.1 eV too narrow, and can close."], "caution": "Some of these results are doubtful; see the notes after them.", "values": {"refractive_index_at_long_wavelengths": 2.5, "electronic_permittivity": 6.26, "refractive_index_at_589_nm": 3.08, "refractive_index_at_589_nm_by_polarisation": {"along a": 3.19, "along b": 2.52, "along c": 3.44}, "birefringence_at_long_wavelengths": 0.329, "birefringence_at_589_nm": 0.921, "abbe_number": null, "onset_of_direct_absorption_at_1_per_μm_eV": 2.13, "onset_above_band_gap_eV": 0.19, "onset_of_direct_absorption_at_10_per_μm_eV": 2.3, "direct_absorption_at_589_nm_per_μm": 0.39, "efficiency_of_an_ideal_solar_cell_0.5_μm_thick_by_direct_absorption_percent": 17.9}, "structure": {"cell": {"a": 4.123, "b": 13.677, "c": 10.521}, "sites": [["K", "4c", 0, 0.2584, 0.25], ["Ag", "4c", 0, 0.543, 0.25], ["Ce", "4a", 0, 0, 0], ["S", "4c", 0, 0.9342, 0.25], ["S", "8f", 0, 0.3708, 0.5439]], "relaxed_in": "r²SCAN+rVV10", "starting_structure": "a guess, made by putting other elements into another crystal's structure, and relaxing or resizing it with learned potentials"}, "ground_state": {"method": "r²SCAN+rVV10", "program": "dft", "energy_above_hull_meV_per_atom": 0, "magnetic_order": "none"}, "notes_on_the_results": {"notes": ["Every transition is moved up by 1.00 eV, which makes the least direct gap 2.10 eV, as in HSE06. The band gap in HSE06 is 1.93 eV, and without phonons nothing is absorbed between the two.", "The transition across r²SCAN+rVV10's least direct gap, at a point near k = (0, 1, 0.13), is weak: its Kane energy 2|p|²/m is 0.04 eV, as a mean over polarisations (0.00 along a, 0.00 along b and 0.11 along c). Several states lie at each end, and the Kane energy is summed over those at one end. The first transition at that point whose mean Kane energy is 1 eV or more lies 2.42 eV higher.", "Some polarisation reaches 1 per μm at 2.11 eV, and at 2.27 eV all of them do, a spread of 0.16 eV. By axis, it is first reached at 2.20 eV along a, 2.27 eV along b and 2.11 eV along c.", "Up to 9 eV, the mean ε₂, smoothed by 0.1 eV, has peaks of 5.2 at 2.8 eV, 4.6 at 3.4 eV and 5.7 at 5.5 eV.", "Light of 589 nm lies above the direct gap, so the index there is the real part of a complex one, which we haven't tested and which can change fast with the wavelength. The mean index rises by 0.0540 from 656 to 486 nm, for an Abbe number of 38.7, which doesn't count, since the crystal absorbs at or near those wavelengths.", "Sunlight (AM1.5G) offers 16.1 mA/cm² above the band gap of 1.93 eV, of which a film 500 nm thick on a mirror, with no reflection at its front, absorbs 12.0 by direct transitions. With only the radiative loss of a perfect absorber with that gap, a film's efficiency would be 17.9%.", "Spin–orbit coupling, which is left out, narrows the least direct gap by 0.15 eV, and may move the onsets by as much. The absorption at 589 nm could then be much stronger.", "The remaining notes are on the crystal's structure and ground state.", "Its Ce comes out tetravalent, with no moment, which is doubtful in a compound without N, O, F or Cl: in our tests Ce was trivalent in all 30 such compounds that had a gap and a measured structure, though most of their formulas ask for that. So the real crystal, if it exists, may have moments on Ce, and then a narrower gap or none, whatever the method's usual error."]}, "run_times": {"this_property": ["HSE06 single point with band energies (12 atoms, 81 k-points, bands at 9 k-points): 6.4 min on 16 vCPUs (Intel Xeon).", "r²SCAN+rVV10 single point with independent-particle optics (12 atoms, 81 k-points, 137 bands, k·p interpolation between the k-points): 2.4 min on 4 vCPUs (Intel Xeon).", "r²SCAN+rVV10 single point with independent-particle optics (12 atoms, 81 k-points, 1 k-point for the optics, 43 empty bands): 60 s on 4 vCPUs (Intel Xeon).", "Together these used 1.9 vCPU-hours."]}}